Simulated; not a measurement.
{"formula": "Y5RuIr2", "space_group": "Pbam", "property": "optical response and colour of a metal", "method": {"name": "r²SCAN", "program": "dft", "known_error": "In our tests on 21 metals, its reflectance near 633 nm missed the measured one by 4 percentage points in the median, but by 19 to 28 in copper, TiN and AuAl₂, and in an earlier test by 38 in VN."}, "notes": ["The spectrum is that of independent particles, without local fields or spin–orbit coupling. The free electrons' damping isn't calculated, but taken as 0.1 eV. The transitions between bands are smeared by 0.1 eV, and their lifetimes, which would smooth peaks and dips, are left out.", "A reflectance is a flat surface's at normal incidence, and the colour is that of its mirror reflection in daylight. They and ε are means over polarisations. The film is free-standing and has that mean ε, and the sunlight is AM1.5G. The sphere is far smaller than the wavelength, and a value for a range is a mean over photon energy.", "The lowest plasmon is taken as the first energy at which ε₁ rises through zero with an ε₂ under 2, or under 5 if that zero is sharp. The strongest peak of energy loss can lie far higher. Over 8 eV ε₁ often grazes zero, so the plasmon can be many eV wide, and another zero could have counted. Its energy hasn't been tested against measurement."], "structure": {"cell": {"a": 7.54, "b": 11.965, "c": 4.21}, "sites": [["Y", "2a", 0, 0, 0], ["Y", "4g", 0.1665, 0.2972, 0], ["Y", "4h", 0.1724, 0.5927, 0.5], ["Ru", "2c", 0, 0.5, 0], ["Ir", "4h", 0.0334, 0.8295, 0.5]], "relaxed_in": "r²SCAN", "starting_structure": "a calculated one from the Alexandria database"}, "values": {"unscreened_plasma_energy_of_free_electrons_eV": 2.41, "least_unscreened_plasma_energy_over_polarisations_eV": 2.34, "polarisation_of_plasmon_and_onset": "none, as they are those of the mean ε", "lowest_plasmon_eV": 11.64, "interband_onset_eV": null, "reflectance_percent": {"450 nm": 54, "550 nm": 52, "633 nm": 52, "650 nm": 52}, "permittivity_at_633_nm": {"ε1": 4.7, "ε2": 21}, "interband_ε2": {"0.5 eV": 47, "0.75 eV": 43, "1 eV": 35, "1.25 eV": 29, "1.5 eV": 23, "2 eV": 21, "3 eV": 16, "5 eV": 7.0}, "colour_CIELAB": {"L*": 77, "a*": 0, "b*": -2, "C*": 2}, "sunlight_absorbed_by_an_opaque_piece_percent": 45, "daylight_through_a_10_nm_film_percent": 21, "width_of_hyperbolic_range_eV": 0.0, "absorption_of_a_small_sphere_in_water_um2_per_um3": {"400 to 700 nm": 13, "700 to 1350 nm": 5.0}, "mean_interband_ε2_from_800_to_2500_nm": 35}, "ground_state": {"method": "r²SCAN", "program": "dft", "energy_above_hull_meV_per_atom": 71, "magnetic_order": "none"}, "notes_on_the_results": {"notes": ["The free electrons' plasma energy is 2.41 eV (2.3 along a, 2.5 along b and 2.4 along c). The mean ε₁ first rises through zero at 0.44 eV, but with an ε₂ of 57 that is too damped to count as a plasmon. The lowest zero that is sharp, or has little loss, is the plasmon at 11.64 eV.", "The mean ε₂ of the transitions between bands is already over 1 at 0.3 eV, the lowest energy that is looked at, so no onset is given. A clear window, in which it stays under 1 just above the plasmon, is looked for only where the plasmon lies under 5 eV.", "At 633 nm, depending on the polarisation, it reflects 51% along a, 51% along b and 54% along c, a contrast of 4 points by the unrounded values.", "The absorption of a small sphere of it in water has no strong, clear peak between 0.5 and 5 eV, but rises to 76 μm² per μm³ by 5 eV. The sphere's plasmon needs ε₁ near −3.5 and a small ε₂.", "From 1.17 eV to 1.40 eV, ε₁ is negative for one polarisation and positive for another, and that is the widest of several such stretches. But to count as hyperbolic it has to be larger in size than ε₂ in both, and no such range is 0.05 eV wide. Within that stretch it comes nearest at 1.28 eV, where ε is 5.6 + 30i along a, −2.8 + 29i along b and 6.3 + 25i along c."]}, "run_times": {"this_property": ["r²SCAN single point with independent-particle optics (16 atoms, 162 k-points, 292 bands, k·p interpolation between the k-points): 77 s on 16 vCPUs (AMD EPYC)."]}}